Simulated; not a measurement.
{"formula": "UB4", "space_group": "P4/mbm", "property": "magnetic order and moments", "units": {"net spin moment": "μB per formula unit", "spin moment of U": "μB"}, "notes": ["An atom's calculated moment is the spin within a sphere whose radius is about 0.4 of its shortest bond. That isn't what is measured: in an ionic crystal it leaves out part of the ion's spin, a tenth in one test. So no difference from a measured moment is worked out.", "The measured volume is a single paper's, mostly at room temperature, and other papers' can differ from it by 1 or 2%.", "A ground state's magnetic order is among collinear orders.", "A ground state's net spin moment is of the spins alone.", "A ground state's spin moment of U is of the spin within an atomic sphere.", "A hybrid's magnetic order is among a few collinear orders from r²SCAN's search.", "The starting structure is a measured one from the Crystallography Open Database, with 20 atoms in the primitive cell.", "Each ground state has the lowest of a few collinear magnetic orders, which needn't be the real crystal's.", "A method without structure_from relaxed the crystal itself. Its time sums all of its runs on this crystal, with any search of magnetic orders. A method with structure_from starts from that ground state, whose runs its time leaves out, and so does one with relaxed_again_from, which then relaxes the crystal by its own method. Runs on elements and free atoms, which many crystals share, are mostly left out too. Machines differ, so like runs' times can differ severalfold. K-points are counted before symmetry."], "calculated": {"the local density approximation": [{"method": "LDA", "program": "our DFT code", "values": {"magnetic order": "none", "net spin moment": 0.0, "spin moment of U": 0.0}, "volume_above_measured_percent": -6.2, "vCPU_hours": 0.64, "longest_run": "Our DFT code, LDA single point (20 atoms, 225 k-points, spin-polarised, light settings): 2.1 min on 4 vCPUs (Intel Xeon)"}], "GGAs": [{"method": "AM05", "program": "VASP 6.6.1", "values": {"magnetic order": "none", "net spin moment": 0.0, "spin moment of U": 0.0}, "volume_above_measured_percent": -5.0}, {"method": "BLYP", "program": "our DFT code", "qualified_as": {"net spin moment": "in its own antiferromagnetic order"}, "values": {"magnetic order": "antiferromagnetic", "net spin moment": 0.0, "spin moment of U": 1.23}, "volume_above_measured_percent": 2.2, "vCPU_hours": 4.8, "longest_run": "Our DFT code, BLYP relaxation (40 atoms, 90 k-points, spin-polarised, 6 steps): 3.0 min on 16 vCPUs (AMD EPYC)"}, {"method": "PBE", "program": "VASP 6.6.1", "values": {"magnetic order": "none", "net spin moment": 0.0, "spin moment of U": 0.0}, "volume_above_measured_percent": -2.5}, {"method": "PBE", "program": "our DFT code", "qualified_as": {"net spin moment": "in its own antiferromagnetic order"}, "values": {"magnetic order": "antiferromagnetic", "net spin moment": 0.0, "spin moment of U": 0.94}, "volume_above_measured_percent": -1.8, "vCPU_hours": 5.4, "longest_run": "Our DFT code, PBE relaxation (40 atoms, 108 k-points, spin-polarised, 6 steps): 3.4 min on 16 vCPUs (AMD EPYC)"}, {"method": "PBEsol", "program": "our DFT code", "values": {"magnetic order": "none", "net spin moment": 0.0, "spin moment of U": 0.0}, "volume_above_measured_percent": -4.4, "vCPU_hours": 1.2, "longest_run": "Our DFT code, PBEsol single point (20 atoms, 160 k-points, spin-polarised, light settings): 2.0 min on 4 vCPUs (Intel Xeon)"}, {"method": "PBEsol", "program": "VASP 6.6.1", "values": {"magnetic order": "none", "net spin moment": 0.0, "spin moment of U": 0.0}, "volume_above_measured_percent": -4.6}, {"method": "revPBE", "program": "our DFT code", "qualified_as": {"net spin moment": "in its own antiferromagnetic order"}, "values": {"magnetic order": "antiferromagnetic", "net spin moment": 0.0, "spin moment of U": 1.08}, "volume_above_measured_percent": -0.4, "vCPU_hours": 5.6, "longest_run": "Our DFT code, revPBE relaxation (40 atoms, 108 k-points, spin-polarised, 6 steps): 4.7 min on 16 vCPUs (Intel Xeon)"}, {"method": "RPBE", "program": "our DFT code", "qualified_as": {"net spin moment": "in its own antiferromagnetic order"}, "values": {"magnetic order": "antiferromagnetic", "net spin moment": 0.0, "spin moment of U": 1.13}, "volume_above_measured_percent": 0.0, "vCPU_hours": 5.2, "longest_run": "Our DFT code, RPBE relaxation (40 atoms, 108 k-points, spin-polarised, 6 steps): 3.4 min on 16 vCPUs (Intel Xeon)"}], "GGAs with dispersion forces": [{"method": "BEEF-vdW", "program": "VASP 6.6.1", "qualified_as": {"net spin moment": "in its own antiferromagnetic order"}, "values": {"magnetic order": "antiferromagnetic", "net spin moment": 0.0, "spin moment of U": 1.49}, "volume_above_measured_percent": -0.5}, {"method": "optB86b-vdW", "program": "VASP 6.6.1", "values": {"magnetic order": "none", "net spin moment": 0.0, "spin moment of U": 0.0}, "volume_above_measured_percent": -2.6}, {"method": "optB88-vdW", "program": "VASP 6.6.1", "values": {"magnetic order": "none", "net spin moment": 0.0, "spin moment of U": 0.0}, "volume_above_measured_percent": -1.6}, {"method": "PBE+D3", "program": "our DFT code", "qualified_as": {"magnetic order": "undecided", "net spin moment": "in its own antiferromagnetic order"}, "values": {"magnetic order": "antiferromagnetic", "net spin moment": 0.0, "spin moment of U": 0.69}, "volume_above_measured_percent": -4.7, "vCPU_hours": 3.1, "longest_run": "Our DFT code, PBE+D3 single point (20 atoms, 160 k-points, spin-polarised, light settings): 2.4 min on 4 vCPUs (Intel Xeon)"}, {"method": "rev-vdW-DF2", "program": "VASP 6.6.1", "values": {"magnetic order": "none", "net spin moment": 0.0, "spin moment of U": 0.0}, "volume_above_measured_percent": -2.9}, {"method": "revPBE+D3", "program": "our DFT code", "values": {"magnetic order": "none", "net spin moment": 0.0, "spin moment of U": 0.0}, "volume_above_measured_percent": -5.7, "vCPU_hours": 1.3, "longest_run": "Our DFT code, revPBE+D3 single point (20 atoms, 225 k-points, spin-polarised, light settings): 5.3 min on 4 vCPUs (Intel Xeon)"}, {"method": "rVV10", "program": "VASP 6.6.1", "qualified_as": {"net spin moment": "in its own antiferromagnetic order"}, "values": {"magnetic order": "antiferromagnetic", "net spin moment": 0.0, "spin moment of U": 1.12}, "volume_above_measured_percent": -0.3}, {"method": "vdW-DF-cx", "program": "VASP 6.6.1", "values": {"magnetic order": "none", "net spin moment": 0.0, "spin moment of U": 0.0}, "volume_above_measured_percent": -3.1}, {"method": "vdW-DF2", "program": "VASP 6.6.1", "qualified_as": {"net spin moment": "in its own antiferromagnetic order"}, "caution": "Some of these results are doubtful; see the notes after them.", "values": {"magnetic order": "antiferromagnetic", "net spin moment": 0.0, "spin moment of U": 1.61}, "volume_above_measured_percent": 4.4, "notes_on_the_results": {"notes": ["The order that is lowest in the list has no final run to set against this one, so the pattern of the opposed spins is in doubt."]}}, {"method": "vdW-DF3-opt2", "program": "VASP 6.6.1", "values": {"magnetic order": "none", "net spin moment": 0.0, "spin moment of U": 0.0}, "volume_above_measured_percent": -3.2}], "meta-GGAs": [{"method": "LAK", "program": "VASP 6.6.1", "qualified_as": {"net spin moment": "in its own antiferromagnetic order"}, "values": {"magnetic order": "antiferromagnetic", "net spin moment": 0.0, "spin moment of U": 1.98}, "volume_above_measured_percent": 3.2}, {"method": "MS2", "program": "VASP 6.6.1", "qualified_as": {"net spin moment": "in its own antiferromagnetic order"}, "notes": ["In our tests on magnetic metals, MS2's runs in VASP on one structure settled in states up to 0.17 eV per atom apart."], "values": {"magnetic order": "antiferromagnetic", "net spin moment": 0.0, "spin moment of U": 1.12}, "volume_above_measured_percent": -3.8}, {"method": "revTPSS", "program": "VASP 6.6.1", "values": {"magnetic order": "none", "net spin moment": 0.0, "spin moment of U": 0.0}, "volume_above_measured_percent": -4.4}, {"method": "r²SCAN", "program": "our DFT code", "qualified_as": {"net spin moment": "in its own antiferromagnetic order"}, "values": {"magnetic order": "antiferromagnetic", "net spin moment": 0.0, "spin moment of U": 1.85}, "volume_above_measured_percent": 1.3, "vCPU_hours": 16, "longest_run": "Our DFT code, r²SCAN relaxation (20 atoms, 180 k-points, spin-polarised, 7 steps): 8.1 min on 16 vCPUs (AMD EPYC)"}, {"method": "r²SCAN", "program": "VASP 6.6.1", "qualified_as": {"net spin moment": "in its own antiferromagnetic order"}, "values": {"magnetic order": "antiferromagnetic", "net spin moment": 0.0, "spin moment of U": 1.82}, "volume_above_measured_percent": 1.0}, {"method": "r²SCAN+D3", "program": "our DFT code", "qualified_as": {"net spin moment": "in its own antiferromagnetic order"}, "values": {"magnetic order": "antiferromagnetic", "net spin moment": 0.0, "spin moment of U": 1.79}, "volume_above_measured_percent": -0.1, "vCPU_hours": 12, "longest_run": "Our DFT code, r²SCAN+D3 single point with band energies (20 atoms, 450 k-points, bands at 644 k-points, spin-polarised): 8.2 min on 16 vCPUs (Intel Xeon)"}, {"method": "r²SCAN+D4", "program": "our DFT code", "qualified_as": {"net spin moment": "in its own antiferromagnetic order"}, "values": {"magnetic order": "antiferromagnetic", "net spin moment": 0.0, "spin moment of U": 1.8}, "volume_above_measured_percent": 0.2, "vCPU_hours": 11, "longest_run": "Our DFT code, r²SCAN+D4 single point with band energies (20 atoms, 450 k-points, bands at 587 k-points, spin-polarised): 6.9 min on 16 vCPUs (AMD EPYC)"}, {"method": "r²SCAN+rVV10", "program": "our DFT code", "qualified_as": {"net spin moment": "in its own antiferromagnetic order"}, "values": {"magnetic order": "antiferromagnetic", "net spin moment": 0.0, "spin moment of U": 1.82}, "volume_above_measured_percent": 0.6, "vCPU_hours": 17, "longest_run": "Our DFT code, r²SCAN+rVV10 relaxation (20 atoms, 450 k-points, spin-polarised, 8 steps): 8.3 min on 16 vCPUs (AMD EPYC)"}, {"method": "r²SCAN-L", "program": "VASP 6.6.1", "values": {"magnetic order": "none", "net spin moment": 0.0, "spin moment of U": 0.0}, "volume_above_measured_percent": -1.8}, {"method": "SCAN", "program": "VASP 6.6.1", "qualified_as": {"net spin moment": "in its own antiferromagnetic order"}, "notes": ["In our first four compounds of uranium, SCAN in VASP lay unusually far from r²SCAN, by 0.6 to 0.9 eV per U and 3 to 5% in volume. We haven't checked whether that comes from the functional or from its PAW file, which was made for PBE."], "values": {"magnetic order": "antiferromagnetic", "net spin moment": 0.0, "spin moment of U": 1.47}, "volume_above_measured_percent": -2.9}], "hybrid functionals": [{"method": "B3LYP", "program": "our DFT code", "qualified_as": {"magnetic order": "its energy against the other sort of order wasn't established", "net spin moment": "in its own antiferromagnetic order"}, "values": {"magnetic order": "antiferromagnetic", "net spin moment": 0.0, "spin moment of U": 2.12}, "volume_above_measured_percent": 4.3, "vCPU_hours": 121, "longest_run": "Our DFT code, B3LYP relaxation (20 atoms, 64 k-points, spin-polarised, 7 steps): 45 min on 16 vCPUs (AMD EPYC)", "notes_on_the_results": {"notes": ["The real moments on uranium, and their order, may be quite different, or they may vanish."]}}, {"method": "HSE06", "program": "our DFT code", "qualified_as": {"magnetic order": "its energy against the other sort of order wasn't established"}, "values": {"magnetic order": "ferromagnetic", "net spin moment": 2.33, "spin moment of U": 1.95}, "volume_above_measured_percent": 1.2, "vCPU_hours": 25, "longest_run": "Our DFT code, HSE06 relaxation (20 atoms, 54 k-points, spin-polarised, 6 steps): 20 min on 16 vCPUs (AMD EPYC)"}, {"method": "HSE06+D3", "program": "our DFT code", "qualified_as": {"magnetic order": "undecided", "net spin moment": "in its own antiferromagnetic order"}, "values": {"magnetic order": "antiferromagnetic", "net spin moment": 0.0, "spin moment of U": 1.74}, "volume_above_measured_percent": -3.2, "vCPU_hours": 33, "longest_run": "Our DFT code, HSE06+D3 relaxation (20 atoms, 54 k-points, spin-polarised, 7 steps): 43 min on 16 vCPUs (AMD EPYC)"}, {"method": "HSEsol", "program": "our DFT code", "qualified_as": {"magnetic order": "undecided"}, "values": {"magnetic order": "ferrimagnetic", "net spin moment": 0.1, "spin moment of U": 1.83}, "volume_above_measured_percent": -1.2, "vCPU_hours": 40, "longest_run": "Our DFT code, HSEsol relaxation (20 atoms, 54 k-points, spin-polarised, 6 steps): 43 min on 16 vCPUs (AMD EPYC)", "notes_on_the_results": {"notes": ["Its ground state is ferrimagnetic by opposed spins, unequal in size or number, on sites that are all alike in the starting structure."]}}, {"method": "PBE0", "program": "our DFT code", "qualified_as": {"magnetic order": "undecided"}, "values": {"magnetic order": "ferromagnetic", "net spin moment": 2.34, "spin moment of U": 1.95}, "volume_above_measured_percent": 1.2, "vCPU_hours": 34, "longest_run": "Our DFT code, PBE0 relaxation (20 atoms, 54 k-points, spin-polarised, 6 steps): 24 min on 16 vCPUs (AMD EPYC)"}, {"method": "r²SCAN0", "program": "our DFT code", "qualified_as": {"magnetic order": "its energy against the other sort of order wasn't established", "net spin moment": "in its own antiferromagnetic order"}, "values": {"magnetic order": "antiferromagnetic", "net spin moment": 0.0, "spin moment of U": 2.25}, "volume_above_measured_percent": 3.1, "vCPU_hours": 35, "longest_run": "Our DFT code, r²SCAN0 relaxation (20 atoms, 54 k-points, spin-polarised, 8 steps): 46 min on 16 vCPUs (AMD EPYC)"}]}, "without_a_value": [{"methods": ["r²SCANh in our DFT code"], "why": "It gave no result. The electrons did not reach self-consistency."}, {"methods": ["r²SCAN in ABINIT"], "why": "Our set-up doesn't run it."}, {"methods": ["OFR2 in VASP"], "why": "Our set-up doesn't run it."}], "notes_on_the_results": {"notes_on_several_methods": [{"methods": ["BLYP", "PBE in our DFT code", "revPBE", "RPBE", "BEEF-vdW", "PBE+D3", "rVV10", "vdW-DF2", "LAK", "MS2", "r²SCAN", "r²SCAN+D3", "r²SCAN+D4", "r²SCAN+rVV10", "SCAN", "HSE06", "HSE06+D3", "HSEsol", "PBE0", "r²SCAN0"], "note": "The real moments on uranium, and their order, may be quite different, and in many such metals they vanish."}]}}